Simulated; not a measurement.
{"formula": "CrMn4Co10Si5", "space_group": "R-3m", "property": "Bader charges", "method": {"name": "r²SCAN, with Bader's analysis of the density", "program": "our DFT code", "known_error": "In our tests on over 100 crystals, our DFT code's and VASP's mean charges of an element differed by 0.01 e in the median, and by about 0.3 e at most, in perchlorates, where our DFT code's match a calculation with all the electrons."}, "notes": ["Sites are numbered by element in the order of the structure's list, and are given only where an element's atoms differ by 0.05 e or more.", "A Bader charge is not an oxidation state: in a salt it's usually smaller, and in an alloy it also counts how the atoms share the space.", "Our own script averages the atoms' charges, and gives any maximum of the density on a bond between two like atoms of a non-metal or metalloid to those atoms.", "Electrons between the atoms, as in an electride, count as an atom's unless the density has a maximum there.", "The remaining notes are on the crystal's structure and ground state.", "r²SCAN can give a metal moments that are too large, or that the real one lacks, and can choose the wrong order."], "structure": {"cell": {"a": 3.949, "c": 48.37}, "sites": [["Cr", "3a", 0, 0, 0], ["Mn", "6c", 0, 0, 0.2], ["Mn", "6c", 0, 0, 0.4], ["Co", "6c", 0, 0, 0.0499], ["Co", "6c", 0, 0, 0.15], ["Co", "6c", 0, 0, 0.2501], ["Co", "6c", 0, 0, 0.3499], ["Co", "6c", 0, 0, 0.4499], ["Si", "3b", 0, 0, 0.5], ["Si", "6c", 0, 0, 0.1002], ["Si", "6c", 0, 0, 0.3002]], "relaxed_in": "r²SCAN", "starting_structure": "a calculated one from the Materials Project"}, "values": {"mean_charges_e": {"Cr": 0.8, "Mn": 0.62, "Co": -0.39, "Si": 0.12}, "charges_of_unlike_sites_e": {"Co1": -0.38, "Co2": -0.38, "Co3": -0.37, "Co4": -0.43, "Co5": -0.38}, "mean_basin_volumes_Å3": {"Cr": 9.2, "Mn": 9.5, "Co": 11.2, "Si": 11.7}}, "ground_state": {"method": "r²SCAN", "program": "our DFT code", "energy_above_hull_meV_per_atom": 0, "magnetic_order": "ferromagnetic"}, "run_times": {"this_property": ["Our DFT code, r²SCAN single point with Bader charges (20 atoms, 1,323 k-points, spin-polarised): 2.1 min on 16 vCPUs (AMD EPYC)."]}}